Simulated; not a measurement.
{"formula": "CaMnP4O12", "space_group": "C2/c", "property": "electric field gradients and quadrupole couplings", "method": {"name": "r²SCAN+U (U = 1.7 eV on Mn)", "program": "dft", "known_error": "In our tests on 74 crystals, none a known magnet or with a U, 83 quadrupole couplings lay typically 10% from the measured ones, but small ones can be far off, and in four salts with nearly degenerate d orbitals Fe's Mössbauer splittings were mostly 1.6 to 3 times too large."}, "notes": ["The gradients are for atoms at rest. Vzz is the tensor's principal value of largest size. A coupling is the size of eQVzz/h, for the isotope's tabulated quadrupole moment Q (Stone, IAEA, INDC(NDS)-0833, 2021). A site's number counts its element's sites in the structure's order.", "The gradients are those of the magnetic state, whose order, uneven filling of the orbitals or slight distortion can give a site a gradient or an asymmetry that the structure's symmetry forbids. Where it makes a site's atoms differ, the largest is given. An NQR line leaves out the hyperfine field of that order, which would split it.", "The remaining notes are on the crystal's structure and ground state.", "In our tests on oxides of divalent Mn or Ni, the gap in r²SCAN with a U was mostly too narrow, by up to 1.8 eV.", "r²SCAN+U can choose the wrong magnetic order, or give one to a crystal that really has none."], "structure": {"cell": {"a": 12.406, "b": 8.751, "c": 10.178, "beta": 119.22}, "sites": [["Ca", "4e", 0, 0.5453, 0.25], ["Mn", "4c", 0.25, 0.25, 0], ["P", "8f", 0.0041, 0.2224, 0.4726], ["P", "8f", 0.1902, 0.0034, 0.6933], ["O", "8f", 0.0393, 0.3596, 0.4189], ["O", "8f", 0.051, 0.2436, 0.9253], ["O", "8f", 0.0878, 0.1211, 0.1702], ["O", "8f", 0.1217, 0.1129, 0.5504], ["O", "8f", 0.2109, 0.4248, 0.8269], ["O", "8f", 0.2271, 0.0851, 0.8355]], "relaxed_in": "r²SCAN+U (U = 1.7 eV on Mn)", "starting_structure": "a calculated one from the Materials Project"}, "values": {"sites": {"Ca": {"Vzz_1e21_V_per_m2": -1.44, "asymmetry": 0.5, "isotope": "43Ca", "quadrupole_coupling_size_MHz": 1.42, "highest_NQR_line_MHz": 0.297}, "Mn": {"Vzz_1e21_V_per_m2": -2.2, "asymmetry": 0.41, "Vzz_axis": "towards a neighbouring O", "isotope": "55Mn", "quadrupole_coupling_size_MHz": 17.6, "highest_NQR_line_MHz": 5.11}, "P1": {"Vzz_1e21_V_per_m2": -7.31, "asymmetry": 0.55}, "P2": {"Vzz_1e21_V_per_m2": -6.98, "asymmetry": 0.71}, "O1": {"Vzz_1e21_V_per_m2": 8.16, "asymmetry": 0.12, "isotope": "17O", "quadrupole_coupling_size_MHz": 5.05, "highest_NQR_line_MHz": 1.51}, "O2": {"Vzz_1e21_V_per_m2": 8.62, "asymmetry": 0.33, "isotope": "17O", "quadrupole_coupling_size_MHz": 5.33, "highest_NQR_line_MHz": 1.57}, "O3": {"Vzz_1e21_V_per_m2": 13.6, "asymmetry": 0.38, "isotope": "17O", "quadrupole_coupling_size_MHz": 8.43, "highest_NQR_line_MHz": 2.46}, "O4": {"Vzz_1e21_V_per_m2": 14.2, "asymmetry": 0.23, "isotope": "17O", "quadrupole_coupling_size_MHz": 8.77, "highest_NQR_line_MHz": 2.6}, "O5": {"Vzz_1e21_V_per_m2": 9.06, "asymmetry": 0.3, "isotope": "17O", "quadrupole_coupling_size_MHz": 5.61, "highest_NQR_line_MHz": 1.65}, "O6": {"Vzz_1e21_V_per_m2": 9.45, "asymmetry": 0.06, "isotope": "17O", "quadrupole_coupling_size_MHz": 5.85, "highest_NQR_line_MHz": 1.75}}}, "ground_state": {"method": "r²SCAN+U", "program": "dft", "energy_above_hull_meV_per_atom": 1, "magnetic_order": "antiferromagnetic"}, "notes_on_the_results": {"notes": ["By Löwdin's projections, Mn's d orbitals hold 5.19 electrons, and dxy + dx²−y² − (dxz + dyz)/2 − dz² is −0.01, with z along the axis of Vzz. These counts move charge from anions to cations, so they compare only between sites with like neighbours, and to about 0.03 electron. A positive imbalance makes Vzz more positive, but uneven p orbitals, which aren't counted, often outweigh it."]}, "run_times": {"this_property": ["r²SCAN+U single point with electric field gradients (36 atoms, 84 k-points, spin-polarised): 75 s on 16 vCPUs (AMD EPYC).", "r²SCAN+U single point (36 atoms, 84 k-points, spin-polarised): 62 s on 16 vCPUs (AMD EPYC).", "Together these used 37 vCPU-minutes."]}}